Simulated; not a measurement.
{"formula": "LaMoN3", "space_group": "Ama2", "property": "Bader charges", "method": {"name": "r²SCAN, with Bader's analysis of the density", "program": "our DFT code", "known_error": "In our tests on over 100 crystals, our DFT code's and VASP's mean charges of an element differed by 0.01 e in the median, and by about 0.3 e at most, in perchlorates, where our DFT code's match a calculation with all the electrons."}, "notes": ["Sites are numbered by element in the order of the structure's list, and are given only where an element's atoms differ by 0.05 e or more.", "A Bader charge is not an oxidation state: in a salt it's usually smaller, and in an alloy it also counts how the atoms share the space.", "Our own script averages the atoms' charges, and gives any maximum of the density on a bond between two like atoms of a non-metal or metalloid to those atoms.", "The remaining notes are on the crystal's structure and ground state.", "The gap in r²SCAN is typically 20 to 30% too narrow, by our tests."], "values": {"mean_charges_e": {"La": 2.05, "Mo": 2.27, "N": -1.44}, "charges_of_unlike_sites_e": {"N1": -1.48, "N2": -1.45, "N3": -1.39}, "mean_basin_volumes_Å3": {"La": 20.4, "Mo": 11.3, "N": 16.6}}, "structure": {"cell": {"a": 3.956, "b": 14.318, "c": 5.746}, "sites": [["La", "4b", 0.25, 0.1731, 0], ["Mo", "4b", 0.25, 0.4128, 0.0511], ["N", "4b", 0.25, 0.0564, 0.6167], ["N", "4b", 0.25, 0.3134, 0.251], ["N", "4b", 0.25, 0.3618, 0.7684]], "relaxed_in": "r²SCAN", "starting_structure": "a calculated one from the Materials Project"}, "ground_state": {"method": "r²SCAN", "program": "our DFT code", "energy_above_hull_meV_per_atom": 18, "magnetic_order": "none"}, "notes_on_the_results": {"notes": ["The remaining notes are on the crystal's structure and ground state.", "The crystal lies 18 meV per atom above another structure of this formula, one from the Materials Project in space group C2/c."]}, "run_times": {"this_property": ["Our DFT code, r²SCAN single point with Bader charges (10 atoms, 240 k-points): 27 s on 4 vCPUs (Intel Xeon)."]}}